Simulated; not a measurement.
{"formula": "BaBiBS4", "space_group": "P2_1/m", "property": "orbital make-up of the electronic states", "method": {"name": "r²SCAN, with Löwdin's projections of the states", "program": "our DFT code", "known_error": "In our tests on 61 crystals, our DFT code and VASP agreed within 0.05 eV on a centre and 1 point on a share nine times in ten, but another choice of orbitals often changes a share by 10 to 60% of itself, and typically moves a centre by 0.1 eV, or by 0.3 for an early metal's d and 0.7 for a metal's p."}, "notes": ["Our DFT code projects the states on free atoms' orbitals, made orthogonal by Löwdin's method, and our own script averages over energy, so counts and shares are approximate.", "A shell's centre is the mean energy of the middle 80% of its filled states, over all its element's atoms, and its marks are the means around their 10% and 90% points. Its count includes its share of the bonds, so a formally empty shell has one too.", "Energies are from the valence-band top, and states are counted down to −17 eV. A shell may have gaps between its marks, so its centre is a mean and needn't be a level. Weight in a distant band can pull a mark far out, and the centre too.", "The shares of the highest filled and the lowest empty state are means over any states that are degenerate with them. Those within 0.3 eV can differ, since a flatter band nearby can outweigh that state.", "The rest of the states lies in shells that aren't named, such as most elements' outer s, or in no orbital, as between the atoms. Most metals' empty p shells aren't projected on, so their neighbours' counts and shares take in part of that weight.", "The empty d shell of Ba is projected on for the shares, and not for the counts.", "The d shell of Ba is wide enough to take in part of the neighbours' states, so its weight in the filled states can be too high.", "These states are calculated without spin–orbit coupling, which would split Ba 5p and Bi 6p.", "The remaining notes are on the crystal's structure and ground state.", "Without spin–orbit coupling, the gap in r²SCAN of a compound of Pb, Bi or Po can be far wider than the real one, as it is in PbTe and Bi₂Te₃.", "With spin–orbit coupling a gap in r²SCAN is usually too narrow, so it needn't be nearer the real one than the gap without."], "caution": "The crystal's structure or ground state is in some doubt; see the notes after the results.", "values": {"filled_shells": {"Ba 5p": {"electrons_per_atom": 6.0, "centre_eV": -12.32, "lower_mark_eV": -13.1, "upper_mark_eV": -11.6}, "Bi 6s": {"electrons_per_atom": 2.0, "centre_eV": -9.75, "lower_mark_eV": -13.2, "upper_mark_eV": -3.1}, "Bi 6p": {"electrons_per_atom": 2.1, "centre_eV": null, "lower_mark_eV": null, "upper_mark_eV": -1.6}, "B 2p": {"electrons_per_atom": 2.3, "centre_eV": null, "lower_mark_eV": null, "upper_mark_eV": -2.5}, "S 3p": {"electrons_per_atom": 4.7, "centre_eV": -2.17, "lower_mark_eV": -5.3, "upper_mark_eV": -0.5}}, "shares_within_0.3_eV_of_the_valence_band_top_percent": {"S 3p": 89, "Bi 6s": 5, "Ba 5d": 3, "Bi 6p": 1, "the rest": 2}, "shares_within_0.3_eV_of_the_conduction_band_bottom_percent": {"Bi 6p": 61, "S 3p": 20, "Ba 5d": 7, "B 2p": 1, "the rest": 11}, "shares_of_the_highest_filled_state_percent": {"S 3p": 96, "Bi 6p": 1, "Ba 5d": 1, "B 2p": 1, "the rest": 1}, "shares_of_the_lowest_empty_state_percent": {"Bi 6p": 67, "S 3p": 16, "Ba 5d": 9, "B 2p": 1, "the rest": 7}}, "structure": {"cell": {"a": 6.361, "b": 6.455, "c": 8.37, "beta": 108.53}, "sites": [["Ba", "2e", 0.2106, 0.25, 0.4291], ["Bi", "2e", 0.2635, 0.25, 0.9631], ["B", "2e", 0.7123, 0.25, 0.8102], ["S", "2e", 0.8904, 0.25, 0.0485], ["S", "2e", 0.8993, 0.25, 0.6635], ["S", "4f", 0.4798, 0.5119, 0.2347]], "relaxed_in": "r²SCAN", "starting_structure": "a calculated one from the Alexandria database"}, "ground_state": {"method": "r²SCAN", "program": "our DFT code", "energy_above_hull_meV_per_atom": 45, "magnetic_order": "none"}, "notes_on_the_results": {"notes": ["Part of Bi 6p lies far down, among the s bands, which pull its lower mark down to −11.1 eV, and can pull its centre too, which comes out at −3.79 eV, so neither is given as a value.", "Part of B 2p lies far down, among the s bands, which pull its lower mark down to −12.8 eV, and can pull its centre too, which comes out at −6.75 eV, so neither is given as a value.", "The highest energy at which Ba 5p holds most of the states is −12.08 eV, with no empty range between that and the next filled states.", "The remaining notes are on the crystal's structure and ground state.", "The crystal lies 45 meV per atom above another structure of this formula, a measured one (COD 4316058) in space group C2/m."]}, "run_times": {"this_property": ["Our DFT code, r²SCAN single point with density of states, 2 runs (14 atoms, 4×4×4 k-mesh, 567-point k-mesh for the density of states): 28 s each on 16 vCPUs (AMD EPYC).", "Of these, the runs added for the analysis of the shells (methods run: r²SCAN) used 7.5 vCPU-minutes.", "Of these, the runs added for the analysis of the band edges (methods run: r²SCAN) used 7.5 vCPU-minutes.", "A calculation may also rest on runs that weren't added for it."]}}